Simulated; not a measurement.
{"series": "on several surfaces: In(NMe₂)₃ monomer binds at X–H and loses NMe₂ as HNMe₂", "what_changes": "the surface", "about": "These values are gathered from the members' own records, and the series may have further members that aren't given here. A pair of members is compared in the methods that have both. The methods disagree on it if two put it in opposite orders, each by more than any stated margin, and it's otherwise too close to tell if one is within that margin. Signs are counted likewise. A percentage is null where the mean size is within the margin. Agreement between methods doesn't show that they're right.", "quantities": [{"quantity": "the barrier from the lowest earlier minimum on the surface to the saddle, in eV", "methods_and_checks": [{"for": ["amorphous InGaZnO₄ with 6.9 OH per nm²", "hydroxylated monoclinic HfO₂(-111), with 2.3 terminal OH and 2.3 bridging OH per nm²", "hydroxylated α-Al₂O₃(0001), with 15.3 bridging OH per nm²"], "about": "Plane-wave PAW DFT on slabs in VASP 6.6.1, with no zero-point terms. A learned potential proposed the structures, r²SCAN+rVV10 converged them, and any other method is a single point on those. This sort of step missed our check against measurements. Against 4 measured apparent activation energies, of silanes with silica's OH and of water with Al–CH₃, with zero-point terms added, r²SCAN+rVV10 was off by 0.27 eV on average (31% of their mean size), and too low in 2. On the same structures the error was 0.26 eV (30%) in HSE06-D3(BJ), 0.28 eV (33%) in rev-vdW-DF2, 0.48 eV (56%) in RPBE. Of 5 differences over 0.3 eV between those cases, r²SCAN+rVV10 had the right sign in 3, and was off by 0.45 eV (55%) on average. One reference was measured in supercritical CO₂, and one is our slope through two measured rates. No barrier of a metal precursor, or on a nitride, was checked. As a rough test of energies, one molecule's ligand exchanges in r²SCAN+rVV10 released this share of a whole cycle's measured heat, which includes the film's condensation: 72% for Al₂O₃. These checks, and any counts of repeated searches, are from calculations in our DFT code, another code. On our DFT code's structures for 81 cases, VASP's barriers and energies differed from that code's by a mean 0.016 eV in r²SCAN+rVV10 (1.4% of their mean size), by 0.009 eV or less in HSE06-D3(BJ) and RPBE (under 1%), and by 0.031 eV in rev-vdW-DF2 (3%). In the 38 quickest of 64 cases that were repeated whole, r²SCAN+rVV10's values differed by a median 0.013 eV (1%). But three of those searches ended with another path or site, and had values up to fourfold, or 1.5 eV, apart. RPBE has no dispersion term, so can put a state that dispersion binds, as it does a large adsorbed molecule, far too high. The methods' agreement is therefore also counted without it."}, {"for": ["α-cristobalite SiO₂(101) with 4.9 single silanols per nm²", "β-Si₃N₄(0001) with 6.0 NH₂ and 6.0 NH per nm²"], "about": "Plane-wave PAW DFT on slabs in VASP 6.6.1, with no zero-point terms. A learned potential proposed the structures, r²SCAN+rVV10 converged them, and any other method is a single point on those. This sort of step missed our check against measurements. Against 4 measured apparent activation energies, of silanes with silica's OH and of water with Al–CH₃, with zero-point terms added, r²SCAN+rVV10 was off by 0.27 eV on average (31% of their mean size), and too low in 2. On the same structures the error was 0.26 eV (30%) in HSE06-D3(BJ), 0.28 eV (33%) in rev-vdW-DF2, 0.48 eV (56%) in RPBE. Of 5 differences over 0.3 eV between those cases, r²SCAN+rVV10 had the right sign in 3, and was off by 0.45 eV (55%) on average. One reference was measured in supercritical CO₂, and one is our slope through two measured rates. No barrier of a metal precursor, or on a nitride, was checked. As a rough test of energies, one molecule's ligand exchanges in r²SCAN+rVV10 released this share of a whole cycle's measured heat, which includes the film's condensation: 72% for Al₂O₃. These checks, and any counts of repeated searches, are from calculations in our DFT code, another code. On our DFT code's structures for 81 cases, VASP's barriers and energies differed from that code's by a mean 0.016 eV in r²SCAN+rVV10 (1.4% of their mean size), by 0.009 eV or less in HSE06-D3(BJ) and RPBE (under 1%), and by 0.031 eV in rev-vdW-DF2 (3%). In the 38 quickest of 64 cases that were repeated whole, r²SCAN+rVV10's values differed by a median 0.013 eV (1%). But three of those searches ended with another path or site, and had values up to fourfold, or 1.5 eV, apart. RPBE has no dispersion term, so can put a state that dispersion binds, as it does a large adsorbed molecule, far too high. The methods' agreement is therefore also counted without it. A value “on a cluster” is a hybrid's on the slab, corrected to the named method on a cluster that is cut from it, and so isn't independent of that hybrid's."}], "members": [{"member": "amorphous InGaZnO₄ with 6.9 OH per nm²", "note": "Its own record lists a doubt. Its largest rise ends at a product far above its lowest. It lies at whichever site of one amorphous patch its own search chose, so a difference from another member can be that of their sites.", "r²SCAN+rVV10": 0.74, "HSE06-D3(BJ)": 0.68, "rev-vdW-DF2": 0.72, "RPBE": 0.48}, {"member": "hydroxylated monoclinic HfO₂(-111), with 2.3 terminal OH and 2.3 bridging OH per nm²", "note": "DFT also found a path with no barrier, whose end or products lie higher.", "r²SCAN+rVV10": 0.32, "HSE06-D3(BJ)": 0.33, "rev-vdW-DF2": 0.24, "RPBE": 0.34}, {"member": "hydroxylated α-Al₂O₃(0001), with 15.3 bridging OH per nm²", "note": "Its own record lists a doubt.", "r²SCAN+rVV10": 0.41, "HSE06-D3(BJ)": 0.51, "rev-vdW-DF2": 0.49, "RPBE": 0.77}, {"member": "α-cristobalite SiO₂(101) with 4.9 single silanols per nm²", "note": "A path with no barrier was found."}, {"member": "β-Si₃N₄(0001) with 6.0 NH₂ and 6.0 NH per nm²", "r²SCAN+rVV10": 0.5, "HSE06-D3(BJ)": 0.51, "rev-vdW-DF2": 0.45, "RPBE": 0.5, "ωB97M-V on a cluster": 0.64}], "agreement": {"margin": 0.03, "all methods but RPBE and ωB97M-V on a cluster": {"on_each_member's_sign": {"agree": 4, "disagree": 0}, "on_each_pair's_order": {"agree": 5, "disagree": 1}}, "all methods": {"on_each_member's_sign": {"agree": 4, "disagree": 0}, "on_each_pair's_order": {"agree": 3, "disagree": 2, "too_close_to_tell": 1}}, "HSE06-D3(BJ) against r²SCAN+rVV10": {"on_each_member's_sign": {"agree": 4, "disagree": 0}, "on_each_pair's_order": {"agree": 5, "disagree": 0, "too_close_to_tell": 1}, "mean_difference": 0.015, "mean_absolute_difference_as_percent_of_the_mean_size": 9.1, "mean_absolute_difference_in_changes_between_members_as_percent_of_their_mean_size": 35.6}, "rev-vdW-DF2 against r²SCAN+rVV10": {"on_each_member's_sign": {"agree": 4, "disagree": 0}, "on_each_pair's_order": {"agree": 5, "disagree": 1}, "mean_difference": -0.0175, "mean_absolute_difference_as_percent_of_the_mean_size": 11.7, "mean_absolute_difference_in_changes_between_members_as_percent_of_their_mean_size": 37.8}, "RPBE against r²SCAN+rVV10": {"on_each_member's_sign": {"agree": 4, "disagree": 0}, "on_each_pair's_order": {"agree": 3, "disagree": 2, "too_close_to_tell": 1}, "mean_difference": 0.03, "mean_absolute_difference_as_percent_of_the_mean_size": 32.5, "mean_absolute_difference_in_changes_between_members_as_percent_of_their_mean_size": 139.3}}}, {"quantity": "the largest rise on the whole way from the reactants to the products, any desorption included, in eV", "methods_and_checks": [{"for": ["amorphous InGaZnO₄ with 6.9 OH per nm²", "hydroxylated monoclinic HfO₂(-111), with 2.3 terminal OH and 2.3 bridging OH per nm²", "hydroxylated α-Al₂O₃(0001), with 15.3 bridging OH per nm²"], "about": "Plane-wave PAW DFT on slabs in VASP 6.6.1, with no zero-point terms. A learned potential proposed the structures, r²SCAN+rVV10 converged them, and any other method is a single point on those. This sort of step missed our check against measurements. Against 4 measured apparent activation energies, of silanes with silica's OH and of water with Al–CH₃, with zero-point terms added, r²SCAN+rVV10 was off by 0.27 eV on average (31% of their mean size), and too low in 2. On the same structures the error was 0.26 eV (30%) in HSE06-D3(BJ), 0.28 eV (33%) in rev-vdW-DF2, 0.48 eV (56%) in RPBE. Of 5 differences over 0.3 eV between those cases, r²SCAN+rVV10 had the right sign in 3, and was off by 0.45 eV (55%) on average. One reference was measured in supercritical CO₂, and one is our slope through two measured rates. No barrier of a metal precursor, or on a nitride, was checked. As a rough test of energies, one molecule's ligand exchanges in r²SCAN+rVV10 released this share of a whole cycle's measured heat, which includes the film's condensation: 72% for Al₂O₃. These checks, and any counts of repeated searches, are from calculations in our DFT code, another code. On our DFT code's structures for 81 cases, VASP's barriers and energies differed from that code's by a mean 0.016 eV in r²SCAN+rVV10 (1.4% of their mean size), by 0.009 eV or less in HSE06-D3(BJ) and RPBE (under 1%), and by 0.031 eV in rev-vdW-DF2 (3%). In the 38 quickest of 64 cases that were repeated whole, r²SCAN+rVV10's values differed by a median 0.013 eV (1%). But three of those searches ended with another path or site, and had values up to fourfold, or 1.5 eV, apart. RPBE has no dispersion term, so can put a state that dispersion binds, as it does a large adsorbed molecule, far too high. The methods' agreement is therefore also counted without it."}, {"for": ["α-cristobalite SiO₂(101) with 4.9 single silanols per nm²", "β-Si₃N₄(0001) with 6.0 NH₂ and 6.0 NH per nm²"], "about": "Plane-wave PAW DFT on slabs in VASP 6.6.1, with no zero-point terms. A learned potential proposed the structures, r²SCAN+rVV10 converged them, and any other method is a single point on those. This sort of step missed our check against measurements. Against 4 measured apparent activation energies, of silanes with silica's OH and of water with Al–CH₃, with zero-point terms added, r²SCAN+rVV10 was off by 0.27 eV on average (31% of their mean size), and too low in 2. On the same structures the error was 0.26 eV (30%) in HSE06-D3(BJ), 0.28 eV (33%) in rev-vdW-DF2, 0.48 eV (56%) in RPBE. Of 5 differences over 0.3 eV between those cases, r²SCAN+rVV10 had the right sign in 3, and was off by 0.45 eV (55%) on average. One reference was measured in supercritical CO₂, and one is our slope through two measured rates. No barrier of a metal precursor, or on a nitride, was checked. As a rough test of energies, one molecule's ligand exchanges in r²SCAN+rVV10 released this share of a whole cycle's measured heat, which includes the film's condensation: 72% for Al₂O₃. These checks, and any counts of repeated searches, are from calculations in our DFT code, another code. On our DFT code's structures for 81 cases, VASP's barriers and energies differed from that code's by a mean 0.016 eV in r²SCAN+rVV10 (1.4% of their mean size), by 0.009 eV or less in HSE06-D3(BJ) and RPBE (under 1%), and by 0.031 eV in rev-vdW-DF2 (3%). In the 38 quickest of 64 cases that were repeated whole, r²SCAN+rVV10's values differed by a median 0.013 eV (1%). But three of those searches ended with another path or site, and had values up to fourfold, or 1.5 eV, apart. RPBE has no dispersion term, so can put a state that dispersion binds, as it does a large adsorbed molecule, far too high. The methods' agreement is therefore also counted without it. A value “on a cluster” is a hybrid's on the slab, corrected to the named method on a cluster that is cut from it, and so isn't independent of that hybrid's."}], "members": [{"member": "amorphous InGaZnO₄ with 6.9 OH per nm²", "note": "Its own record lists a doubt. Its largest rise ends at a product far above its lowest. It lies at whichever site of one amorphous patch its own search chose, so a difference from another member can be that of their sites.", "r²SCAN+rVV10": 1.4, "HSE06-D3(BJ)": 1.34, "rev-vdW-DF2": 1.29, "RPBE": 0.48}, {"member": "hydroxylated monoclinic HfO₂(-111), with 2.3 terminal OH and 2.3 bridging OH per nm²", "note": "DFT also found a path with no barrier, whose end or products lie higher.", "r²SCAN+rVV10": 1.16, "HSE06-D3(BJ)": 1.13, "rev-vdW-DF2": 1.01, "RPBE": 0.36}, {"member": "hydroxylated α-Al₂O₃(0001), with 15.3 bridging OH per nm²", "note": "Its own record lists a doubt.", "r²SCAN+rVV10": 1.01, "HSE06-D3(BJ)": 0.91, "rev-vdW-DF2": 0.91, "RPBE": 0.77}, {"member": "α-cristobalite SiO₂(101) with 4.9 single silanols per nm²", "note": "Other bonds changed too, so its value isn't this step's."}, {"member": "β-Si₃N₄(0001) with 6.0 NH₂ and 6.0 NH per nm²", "r²SCAN+rVV10": 0.57, "HSE06-D3(BJ)": 0.53, "rev-vdW-DF2": 0.5, "RPBE": 0.68, "ωB97M-V on a cluster": 0.64}], "agreement": {"margin": 0.03, "all methods but RPBE and ωB97M-V on a cluster": {"on_each_member's_sign": {"agree": 4, "disagree": 0}, "on_each_pair's_order": {"agree": 6, "disagree": 0}}, "all methods": {"on_each_member's_sign": {"agree": 4, "disagree": 0}, "on_each_pair's_order": {"agree": 2, "disagree": 4}}, "HSE06-D3(BJ) against r²SCAN+rVV10": {"on_each_member's_sign": {"agree": 4, "disagree": 0}, "on_each_pair's_order": {"agree": 6, "disagree": 0}, "mean_difference": -0.0575, "mean_absolute_difference_as_percent_of_the_mean_size": 5.6, "mean_absolute_difference_in_changes_between_members_as_percent_of_their_mean_size": 8.7}, "rev-vdW-DF2 against r²SCAN+rVV10": {"on_each_member's_sign": {"agree": 4, "disagree": 0}, "on_each_pair's_order": {"agree": 6, "disagree": 0}, "mean_difference": -0.107, "mean_absolute_difference_as_percent_of_the_mean_size": 10.4, "mean_absolute_difference_in_changes_between_members_as_percent_of_their_mean_size": 9.5}, "RPBE against r²SCAN+rVV10": {"on_each_member's_sign": {"agree": 4, "disagree": 0}, "on_each_pair's_order": {"agree": 2, "disagree": 4}, "mean_difference": -0.462, "mean_absolute_difference_as_percent_of_the_mean_size": 50.0, "mean_absolute_difference_in_changes_between_members_as_percent_of_their_mean_size": 138.3}}}, {"quantity": "the saddle's energy from the gas, in eV", "methods_and_checks": [{"for": ["amorphous InGaZnO₄ with 6.9 OH per nm²", "hydroxylated monoclinic HfO₂(-111), with 2.3 terminal OH and 2.3 bridging OH per nm²", "hydroxylated α-Al₂O₃(0001), with 15.3 bridging OH per nm²"], "about": "Plane-wave PAW DFT on slabs in VASP 6.6.1, with no zero-point terms. A learned potential proposed the structures, r²SCAN+rVV10 converged them, and any other method is a single point on those. This sort of step missed our check against measurements. Against 4 measured apparent activation energies, of silanes with silica's OH and of water with Al–CH₃, with zero-point terms added, r²SCAN+rVV10 was off by 0.27 eV on average (31% of their mean size), and too low in 2. On the same structures the error was 0.26 eV (30%) in HSE06-D3(BJ), 0.28 eV (33%) in rev-vdW-DF2, 0.48 eV (56%) in RPBE. Of 5 differences over 0.3 eV between those cases, r²SCAN+rVV10 had the right sign in 3, and was off by 0.45 eV (55%) on average. One reference was measured in supercritical CO₂, and one is our slope through two measured rates. No barrier of a metal precursor, or on a nitride, was checked. As a rough test of energies, one molecule's ligand exchanges in r²SCAN+rVV10 released this share of a whole cycle's measured heat, which includes the film's condensation: 72% for Al₂O₃. These checks, and any counts of repeated searches, are from calculations in our DFT code, another code. On our DFT code's structures for 81 cases, VASP's barriers and energies differed from that code's by a mean 0.016 eV in r²SCAN+rVV10 (1.4% of their mean size), by 0.009 eV or less in HSE06-D3(BJ) and RPBE (under 1%), and by 0.031 eV in rev-vdW-DF2 (3%). In the 38 quickest of 64 cases that were repeated whole, r²SCAN+rVV10's values differed by a median 0.013 eV (1%). But three of those searches ended with another path or site, and had values up to fourfold, or 1.5 eV, apart. RPBE has no dispersion term, so can put a state that dispersion binds, as it does a large adsorbed molecule, far too high. The methods' agreement is therefore also counted without it."}, {"for": ["α-cristobalite SiO₂(101) with 4.9 single silanols per nm²", "β-Si₃N₄(0001) with 6.0 NH₂ and 6.0 NH per nm²"], "about": "Plane-wave PAW DFT on slabs in VASP 6.6.1, with no zero-point terms. A learned potential proposed the structures, r²SCAN+rVV10 converged them, and any other method is a single point on those. This sort of step missed our check against measurements. Against 4 measured apparent activation energies, of silanes with silica's OH and of water with Al–CH₃, with zero-point terms added, r²SCAN+rVV10 was off by 0.27 eV on average (31% of their mean size), and too low in 2. On the same structures the error was 0.26 eV (30%) in HSE06-D3(BJ), 0.28 eV (33%) in rev-vdW-DF2, 0.48 eV (56%) in RPBE. Of 5 differences over 0.3 eV between those cases, r²SCAN+rVV10 had the right sign in 3, and was off by 0.45 eV (55%) on average. One reference was measured in supercritical CO₂, and one is our slope through two measured rates. No barrier of a metal precursor, or on a nitride, was checked. As a rough test of energies, one molecule's ligand exchanges in r²SCAN+rVV10 released this share of a whole cycle's measured heat, which includes the film's condensation: 72% for Al₂O₃. These checks, and any counts of repeated searches, are from calculations in our DFT code, another code. On our DFT code's structures for 81 cases, VASP's barriers and energies differed from that code's by a mean 0.016 eV in r²SCAN+rVV10 (1.4% of their mean size), by 0.009 eV or less in HSE06-D3(BJ) and RPBE (under 1%), and by 0.031 eV in rev-vdW-DF2 (3%). In the 38 quickest of 64 cases that were repeated whole, r²SCAN+rVV10's values differed by a median 0.013 eV (1%). But three of those searches ended with another path or site, and had values up to fourfold, or 1.5 eV, apart. RPBE has no dispersion term, so can put a state that dispersion binds, as it does a large adsorbed molecule, far too high. The methods' agreement is therefore also counted without it. A value “on a cluster” is a hybrid's on the slab, corrected to the named method on a cluster that is cut from it, and so isn't independent of that hybrid's."}], "members": [{"member": "amorphous InGaZnO₄ with 6.9 OH per nm²", "note": "Its own record lists a doubt. Its largest rise ends at a product far above its lowest. It lies at whichever site of one amorphous patch its own search chose, so a difference from another member can be that of their sites.", "r²SCAN+rVV10": -2.74, "HSE06-D3(BJ)": -2.48, "rev-vdW-DF2": -2.2, "RPBE": 0.4}, {"member": "hydroxylated monoclinic HfO₂(-111), with 2.3 terminal OH and 2.3 bridging OH per nm²", "note": "DFT also found a path with no barrier, whose end or products lie higher.", "r²SCAN+rVV10": -3.43, "HSE06-D3(BJ)": -3.44, "rev-vdW-DF2": -2.89, "RPBE": -0.32}, {"member": "hydroxylated α-Al₂O₃(0001), with 15.3 bridging OH per nm²", "note": "Its own record lists a doubt.", "r²SCAN+rVV10": -2.02, "HSE06-D3(BJ)": -2.04, "rev-vdW-DF2": -1.75, "RPBE": 0.59}, {"member": "α-cristobalite SiO₂(101) with 4.9 single silanols per nm²", "note": "A path with no barrier was found."}, {"member": "β-Si₃N₄(0001) with 6.0 NH₂ and 6.0 NH per nm²", "r²SCAN+rVV10": -0.97, "HSE06-D3(BJ)": -1.02, "rev-vdW-DF2": -0.78, "RPBE": 0.68, "ωB97M-V on a cluster": -0.89}], "agreement": {"margin": 0.03, "all methods but RPBE and ωB97M-V on a cluster": {"on_each_member's_sign": {"agree": 4, "disagree": 0}, "on_each_pair's_order": {"agree": 6, "disagree": 0}}, "all methods": {"on_each_member's_sign": {"agree": 1, "disagree": 3}, "on_each_pair's_order": {"agree": 6, "disagree": 0}}, "HSE06-D3(BJ) against r²SCAN+rVV10": {"on_each_member's_sign": {"agree": 4, "disagree": 0}, "on_each_pair's_order": {"agree": 6, "disagree": 0}, "mean_difference": 0.045, "mean_absolute_difference_as_percent_of_the_mean_size": 3.7, "mean_absolute_difference_in_changes_between_members_as_percent_of_their_mean_size": 11.6}, "rev-vdW-DF2 against r²SCAN+rVV10": {"on_each_member's_sign": {"agree": 4, "disagree": 0}, "on_each_pair's_order": {"agree": 6, "disagree": 0}, "mean_difference": 0.385, "mean_absolute_difference_as_percent_of_the_mean_size": 16.8, "mean_absolute_difference_in_changes_between_members_as_percent_of_their_mean_size": 16.3}, "RPBE against r²SCAN+rVV10": {"on_each_member's_sign": {"agree": 1, "disagree": 3}, "on_each_pair's_order": {"agree": 6, "disagree": 0}, "mean_difference": 2.63, "mean_absolute_difference_as_percent_of_the_mean_size": 114.7, "mean_absolute_difference_in_changes_between_members_as_percent_of_their_mean_size": 61.4}}}, {"quantity": "the adsorption energy, in eV", "methods_and_checks": [{"for": ["amorphous InGaZnO₄ with 6.9 OH per nm²", "hydroxylated monoclinic HfO₂(-111), with 2.3 terminal OH and 2.3 bridging OH per nm²", "hydroxylated α-Al₂O₃(0001), with 15.3 bridging OH per nm²"], "about": "Plane-wave PAW DFT on slabs in VASP 6.6.1, with no zero-point terms. A learned potential proposed the structures, r²SCAN+rVV10 converged them, and any other method is a single point on those. This sort of step missed our check against measurements. Against 4 measured apparent activation energies, of silanes with silica's OH and of water with Al–CH₃, with zero-point terms added, r²SCAN+rVV10 was off by 0.27 eV on average (31% of their mean size), and too low in 2. On the same structures the error was 0.26 eV (30%) in HSE06-D3(BJ), 0.28 eV (33%) in rev-vdW-DF2, 0.48 eV (56%) in RPBE. Of 5 differences over 0.3 eV between those cases, r²SCAN+rVV10 had the right sign in 3, and was off by 0.45 eV (55%) on average. One reference was measured in supercritical CO₂, and one is our slope through two measured rates. No barrier of a metal precursor, or on a nitride, was checked. As a rough test of energies, one molecule's ligand exchanges in r²SCAN+rVV10 released this share of a whole cycle's measured heat, which includes the film's condensation: 72% for Al₂O₃. These checks, and any counts of repeated searches, are from calculations in our DFT code, another code. On our DFT code's structures for 81 cases, VASP's barriers and energies differed from that code's by a mean 0.016 eV in r²SCAN+rVV10 (1.4% of their mean size), by 0.009 eV or less in HSE06-D3(BJ) and RPBE (under 1%), and by 0.031 eV in rev-vdW-DF2 (3%). In the 38 quickest of 64 cases that were repeated whole, r²SCAN+rVV10's values differed by a median 0.013 eV (1%). But three of those searches ended with another path or site, and had values up to fourfold, or 1.5 eV, apart. RPBE has no dispersion term, so can put a state that dispersion binds, as it does a large adsorbed molecule, far too high. The methods' agreement is therefore also counted without it."}, {"for": ["β-Si₃N₄(0001) with 6.0 NH₂ and 6.0 NH per nm²"], "about": "Plane-wave PAW DFT on slabs in VASP 6.6.1, with no zero-point terms. A learned potential proposed the structures, r²SCAN+rVV10 converged them, and any other method is a single point on those. This sort of step missed our check against measurements. Against 4 measured apparent activation energies, of silanes with silica's OH and of water with Al–CH₃, with zero-point terms added, r²SCAN+rVV10 was off by 0.27 eV on average (31% of their mean size), and too low in 2. On the same structures the error was 0.26 eV (30%) in HSE06-D3(BJ), 0.28 eV (33%) in rev-vdW-DF2, 0.48 eV (56%) in RPBE. Of 5 differences over 0.3 eV between those cases, r²SCAN+rVV10 had the right sign in 3, and was off by 0.45 eV (55%) on average. One reference was measured in supercritical CO₂, and one is our slope through two measured rates. No barrier of a metal precursor, or on a nitride, was checked. As a rough test of energies, one molecule's ligand exchanges in r²SCAN+rVV10 released this share of a whole cycle's measured heat, which includes the film's condensation: 72% for Al₂O₃. These checks, and any counts of repeated searches, are from calculations in our DFT code, another code. On our DFT code's structures for 81 cases, VASP's barriers and energies differed from that code's by a mean 0.016 eV in r²SCAN+rVV10 (1.4% of their mean size), by 0.009 eV or less in HSE06-D3(BJ) and RPBE (under 1%), and by 0.031 eV in rev-vdW-DF2 (3%). In the 38 quickest of 64 cases that were repeated whole, r²SCAN+rVV10's values differed by a median 0.013 eV (1%). But three of those searches ended with another path or site, and had values up to fourfold, or 1.5 eV, apart. RPBE has no dispersion term, so can put a state that dispersion binds, as it does a large adsorbed molecule, far too high. The methods' agreement is therefore also counted without it. A value “on a cluster” is a hybrid's on the slab, corrected to the named method on a cluster that is cut from it, and so isn't independent of that hybrid's."}], "members": [{"member": "amorphous InGaZnO₄ with 6.9 OH per nm²", "note": "Its own record lists a doubt. Its largest rise ends at a product far above its lowest. It lies at whichever site of one amorphous patch its own search chose, so a difference from another member can be that of their sites.", "r²SCAN+rVV10": -3.48, "HSE06-D3(BJ)": -3.16, "rev-vdW-DF2": -2.92, "RPBE": -0.08}, {"member": "hydroxylated monoclinic HfO₂(-111), with 2.3 terminal OH and 2.3 bridging OH per nm²", "r²SCAN+rVV10": -3.75, "HSE06-D3(BJ)": -3.78, "rev-vdW-DF2": -3.13, "RPBE": -0.66}, {"member": "hydroxylated α-Al₂O₃(0001), with 15.3 bridging OH per nm²", "note": "Its own record lists a doubt.", "r²SCAN+rVV10": -2.43, "HSE06-D3(BJ)": -2.55, "rev-vdW-DF2": -2.25, "RPBE": -0.17}, {"member": "β-Si₃N₄(0001) with 6.0 NH₂ and 6.0 NH per nm²", "r²SCAN+rVV10": -1.47, "HSE06-D3(BJ)": -1.53, "rev-vdW-DF2": -1.23, "RPBE": 0.18, "ωB97M-V on a cluster": -1.54}], "agreement": {"margin": 0.03, "all methods but RPBE and ωB97M-V on a cluster": {"on_each_member's_sign": {"agree": 4, "disagree": 0}, "on_each_pair's_order": {"agree": 6, "disagree": 0}}, "all methods": {"on_each_member's_sign": {"agree": 3, "disagree": 1}, "on_each_pair's_order": {"agree": 5, "disagree": 1}}, "HSE06-D3(BJ) against r²SCAN+rVV10": {"on_each_member's_sign": {"agree": 4, "disagree": 0}, "on_each_pair's_order": {"agree": 6, "disagree": 0}, "mean_difference": 0.0275, "mean_absolute_difference_as_percent_of_the_mean_size": 4.8, "mean_absolute_difference_in_changes_between_members_as_percent_of_their_mean_size": 17.1}, "rev-vdW-DF2 against r²SCAN+rVV10": {"on_each_member's_sign": {"agree": 4, "disagree": 0}, "on_each_pair's_order": {"agree": 6, "disagree": 0}, "mean_difference": 0.4, "mean_absolute_difference_as_percent_of_the_mean_size": 14.4, "mean_absolute_difference_in_changes_between_members_as_percent_of_their_mean_size": 20.8}, "RPBE against r²SCAN+rVV10": {"on_each_member's_sign": {"agree": 3, "disagree": 1}, "on_each_pair's_order": {"agree": 5, "disagree": 1}, "mean_difference": 2.6, "mean_absolute_difference_as_percent_of_the_mean_size": 93.4, "mean_absolute_difference_in_changes_between_members_as_percent_of_their_mean_size": 77.1}}}, {"quantity": "the reaction energy, in eV", "methods_and_checks": [{"for": ["amorphous InGaZnO₄ with 6.9 OH per nm²", "hydroxylated monoclinic HfO₂(-111), with 2.3 terminal OH and 2.3 bridging OH per nm²", "hydroxylated α-Al₂O₃(0001), with 15.3 bridging OH per nm²"], "about": "Plane-wave PAW DFT on slabs in VASP 6.6.1, with no zero-point terms. A learned potential proposed the structures, r²SCAN+rVV10 converged them, and any other method is a single point on those. This sort of step missed our check against measurements. Against 4 measured apparent activation energies, of silanes with silica's OH and of water with Al–CH₃, with zero-point terms added, r²SCAN+rVV10 was off by 0.27 eV on average (31% of their mean size), and too low in 2. On the same structures the error was 0.26 eV (30%) in HSE06-D3(BJ), 0.28 eV (33%) in rev-vdW-DF2, 0.48 eV (56%) in RPBE. Of 5 differences over 0.3 eV between those cases, r²SCAN+rVV10 had the right sign in 3, and was off by 0.45 eV (55%) on average. One reference was measured in supercritical CO₂, and one is our slope through two measured rates. No barrier of a metal precursor, or on a nitride, was checked. As a rough test of energies, one molecule's ligand exchanges in r²SCAN+rVV10 released this share of a whole cycle's measured heat, which includes the film's condensation: 72% for Al₂O₃. These checks, and any counts of repeated searches, are from calculations in our DFT code, another code. On our DFT code's structures for 81 cases, VASP's barriers and energies differed from that code's by a mean 0.016 eV in r²SCAN+rVV10 (1.4% of their mean size), by 0.009 eV or less in HSE06-D3(BJ) and RPBE (under 1%), and by 0.031 eV in rev-vdW-DF2 (3%). In the 38 quickest of 64 cases that were repeated whole, r²SCAN+rVV10's values differed by a median 0.013 eV (1%). But three of those searches ended with another path or site, and had values up to fourfold, or 1.5 eV, apart. RPBE has no dispersion term, so can put a state that dispersion binds, as it does a large adsorbed molecule, far too high. The methods' agreement is therefore also counted without it."}, {"for": ["α-cristobalite SiO₂(101) with 4.9 single silanols per nm²", "β-Si₃N₄(0001) with 6.0 NH₂ and 6.0 NH per nm²"], "about": "Plane-wave PAW DFT on slabs in VASP 6.6.1, with no zero-point terms. A learned potential proposed the structures, r²SCAN+rVV10 converged them, and any other method is a single point on those. This sort of step missed our check against measurements. Against 4 measured apparent activation energies, of silanes with silica's OH and of water with Al–CH₃, with zero-point terms added, r²SCAN+rVV10 was off by 0.27 eV on average (31% of their mean size), and too low in 2. On the same structures the error was 0.26 eV (30%) in HSE06-D3(BJ), 0.28 eV (33%) in rev-vdW-DF2, 0.48 eV (56%) in RPBE. Of 5 differences over 0.3 eV between those cases, r²SCAN+rVV10 had the right sign in 3, and was off by 0.45 eV (55%) on average. One reference was measured in supercritical CO₂, and one is our slope through two measured rates. No barrier of a metal precursor, or on a nitride, was checked. As a rough test of energies, one molecule's ligand exchanges in r²SCAN+rVV10 released this share of a whole cycle's measured heat, which includes the film's condensation: 72% for Al₂O₃. These checks, and any counts of repeated searches, are from calculations in our DFT code, another code. On our DFT code's structures for 81 cases, VASP's barriers and energies differed from that code's by a mean 0.016 eV in r²SCAN+rVV10 (1.4% of their mean size), by 0.009 eV or less in HSE06-D3(BJ) and RPBE (under 1%), and by 0.031 eV in rev-vdW-DF2 (3%). In the 38 quickest of 64 cases that were repeated whole, r²SCAN+rVV10's values differed by a median 0.013 eV (1%). But three of those searches ended with another path or site, and had values up to fourfold, or 1.5 eV, apart. RPBE has no dispersion term, so can put a state that dispersion binds, as it does a large adsorbed molecule, far too high. The methods' agreement is therefore also counted without it. A value “on a cluster” is a hybrid's on the slab, corrected to the named method on a cluster that is cut from it, and so isn't independent of that hybrid's."}], "members": [{"member": "amorphous InGaZnO₄ with 6.9 OH per nm²", "note": "Its own record lists a doubt. Its largest rise ends at a product far above its lowest. It lies at whichever site of one amorphous patch its own search chose, so a difference from another member can be that of their sites.", "r²SCAN+rVV10": -2.69, "HSE06-D3(BJ)": -2.55, "rev-vdW-DF2": -2.31, "RPBE": -0.77}, {"member": "hydroxylated monoclinic HfO₂(-111), with 2.3 terminal OH and 2.3 bridging OH per nm²", "r²SCAN+rVV10": -3.02, "HSE06-D3(BJ)": -3.07, "rev-vdW-DF2": -2.59, "RPBE": -0.77}, {"member": "hydroxylated α-Al₂O₃(0001), with 15.3 bridging OH per nm²", "note": "Its own record lists a doubt.", "r²SCAN+rVV10": -1.78, "HSE06-D3(BJ)": -1.92, "rev-vdW-DF2": -1.61, "RPBE": -0.6}, {"member": "α-cristobalite SiO₂(101) with 4.9 single silanols per nm²", "note": "Its own record lists a doubt.", "r²SCAN+rVV10": -2.04, "HSE06-D3(BJ)": -2.01, "rev-vdW-DF2": -1.84, "RPBE": -1.04}, {"member": "β-Si₃N₄(0001) with 6.0 NH₂ and 6.0 NH per nm²", "note": "In RPBE another of its products lies lower.", "r²SCAN+rVV10": -1.54, "HSE06-D3(BJ)": -1.62, "rev-vdW-DF2": -1.23, "RPBE": 0.12}], "agreement": {"margin": 0.03, "all methods but RPBE": {"on_each_member's_sign": {"agree": 5, "disagree": 0}, "on_each_pair's_order": {"agree": 10, "disagree": 0}}, "all methods": {"on_each_member's_sign": {"agree": 4, "disagree": 1}, "on_each_pair's_order": {"agree": 7, "disagree": 2, "too_close_to_tell": 1}}, "HSE06-D3(BJ) against r²SCAN+rVV10": {"on_each_member's_sign": {"agree": 5, "disagree": 0}, "on_each_pair's_order": {"agree": 10, "disagree": 0}, "mean_difference": -0.02, "mean_absolute_difference_as_percent_of_the_mean_size": 4.0, "mean_absolute_difference_in_changes_between_members_as_percent_of_their_mean_size": 17.3}, "rev-vdW-DF2 against r²SCAN+rVV10": {"on_each_member's_sign": {"agree": 5, "disagree": 0}, "on_each_pair's_order": {"agree": 10, "disagree": 0}, "mean_difference": 0.298, "mean_absolute_difference_as_percent_of_the_mean_size": 13.5, "mean_absolute_difference_in_changes_between_members_as_percent_of_their_mean_size": 18.1}, "RPBE against r²SCAN+rVV10": {"on_each_member's_sign": {"agree": 4, "disagree": 1}, "on_each_pair's_order": {"agree": 7, "disagree": 2, "too_close_to_tell": 1}, "mean_difference": 1.6, "mean_absolute_difference_as_percent_of_the_mean_size": 72.4, "mean_absolute_difference_in_changes_between_members_as_percent_of_their_mean_size": 83.7}}}]}